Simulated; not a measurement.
{"formula": "CdIBr", "space_group": "P3m1", "property": "relaxed structure and formation energy", "method": {"name": "r²SCAN+rVV10", "program": "dft", "known_error": "On layered crystals in our tests, it missed measured formation enthalpies by 0.08 eV per atom and volumes by 1.9% on average. Its competing phases and elements may have used any of our builds. Put on one zero, their energies agreed within 0.13 meV per atom in nine of ten, but about one magnetic run in fifty ended in another state."}, "notes": ["A learned potential took the relaxation's first steps, and DFT finished it. No distortion of lower symmetry was looked for, except any that an order of spins or orbitals brings, so the crystal may be unstable against one.", "The values with spin–orbit coupling rest on a further run, with no atom moved. All the others leave it out.", "The hull is built from a list of measured and predicted phases of these elements, in the same method. Most of those were relaxed by a learned potential and then loosely by DFT, which in a few left the potential's cell as it was.", "The formation energy is relative to hcp Cd, solid I₂ and solid Br₂.", "The gap of a halide in r²SCAN+rVV10 is typically 25 to 35% too narrow, by our tests.", "With spin–orbit coupling a gap in r²SCAN+rVV10 is usually too narrow, so it needn't be nearer the real one than the gap without."], "structure": {"cell": {"a": 4.128, "c": 6.564}, "sites": [["Cd", "1a", 0, 0, 0], ["I", "1b", "1/3", "2/3", 0.2672], ["Br", "1c", "2/3", "1/3", 0.7687]], "relaxed_in": "r²SCAN+rVV10", "before_relaxation": {"source": "a calculated one from the Alexandria database", "space_group": "P3m1", "cell": {"a": 4.205, "c": 7.11}, "sites": [["Cd", "1a", 0, 0, 0], ["I", "1b", "1/3", "2/3", 0.2469], ["Br", "1c", "2/3", "1/3", 0.7849]]}}, "values": {"formation_energy_eV_per_atom": -0.863, "energy_above_hull_meV_per_atom": 16, "cohesive_energy_eV_per_atom": 2.28, "band_gap_eV": 2.67, "gap_is_direct": false, "least_direct_gap_eV": 2.72, "density_g_per_cm3": 5.47, "volume_Å3_per_atom": 32.29, "magnetic_order": "none", "formation_energy_with_spin_orbit_eV_per_atom": -0.854, "band_gap_with_spin_orbit_eV": 2.34, "least_direct_gap_with_spin_orbit_eV": 2.38, "dimensions_of_bonding": 2, "is_polar": true, "nearest_neighbours_Å": {"Cd–Br": 2.83, "Cd–I": 2.96}, "neighbours": {"Cd": "3 Br at 2.83 Å and 3 I at 2.96 Å [CdBr₃I₃ octahedron]", "I": "3 Cd at 2.96 Å", "Br": "3 Cd at 2.83 Å"}, "lowest_mixture_of_other_formulas": [{"formula": "CdBr2", "space_group": "P6_3mc", "share_of_atoms": 0.5, "formation_energy_eV_per_atom": -1.048, "structure_is_from": "the Materials Project"}, {"formula": "CdI2", "space_group": "P6_3mc", "share_of_atoms": 0.5, "formation_energy_eV_per_atom": -0.71, "structure_is_from": "the Materials Project"}], "energy_above_that_mixture_meV_per_atom": 16}, "notes_on_the_results": {"notes": ["Through its 3 I and 3 Br, Cd shares edges with 6 Cd.", "The strongest bonds, judged by their lengths, form layers, and the shortest contact between those is I–Br at 4.06 Å.", "Another structure of this formula, one from Alexandria in space group P2_1/m, lies 8 meV per atom below the crystal. That structure has a formation energy of −0.871 eV per atom and 32.8 Å³ per atom, and is listed with 6 atoms in its primitive cell. On its own mesh of k-points, that structure's gap is 2.8 eV in r²SCAN+rVV10.", "No moments survive from a start with parallel spins.", "The band gap is indirect, from A to Γ. The least direct gap lies at Γ."]}, "run_times": {"relaxation_and_ground_state": ["The learned potential PET-MAD, first guess at the structure, which DFT may not use (3 atoms): 12 s on 4 vCPUs (Intel Xeon).", "r²SCAN+rVV10 single point, 2 runs (3 atoms): 3 s (75 k-points) and 8 s (144 k-points, spin-polarised) on 4 vCPUs.", "r²SCAN+rVV10 relaxation, 2 runs (3 atoms): 11 s (450 k-points, 4 steps) and 14 s (144 k-points, 7 steps) on 4 vCPUs (Intel Xeon).", "r²SCAN+rVV10 single point with band energies, 2 runs (3 atoms, 144 k-points): 4 s (bands at 17 k-points) and 8 s (bands at 103 k-points) on 4 vCPUs.", "r²SCAN+rVV10+SOC single point with band energies (3 atoms, 75 k-points, bands at 10 k-points): 5 s on 4 vCPUs (AMD EPYC).", "r²SCAN+rVV10+SOC single point with band energies (3 atoms, 75 k-points, with a search for the band edges over many further k-points): 10 s on 16 vCPUs (Intel Xeon).", "Together these used 7.0 vCPU-minutes."]}}